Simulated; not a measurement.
{"material": "amorphous Dy₂Si₂O₇ on 3C-SiC", "family": "amorphous insulators on silicon, germanium and other cubic channels", "design": {"channel": "3C-SiC", "host": "Dy", "guest": "Si", "share": 0.5, "nitrogen": 0}, "what": "one cell of amorphous Dy₂Si₂O₇", "formula": "Dy20O70Si20", "method": "Quenched from the melt with the learned potential PET-MAD, which also gave the vibrations, and relaxed with its cell in r²SCAN (our DFT code). The gap with vibrations is from one snapshot, so its difference from the gap at rest is noisy. A gap is at Γ. It passes over one filled level for every 20 anions, and up to as many empty ones that are spread over fewer than ten atoms. The optical permittivity is from r²SCAN in VASP.", "check_against_measurements": {"summary": "This method failed its check, against internal photoemission from one group on 12 channels and photoemission from seven groups on silicon. Between channels, a change in the insulator's conduction edge over the channel's valence edge was 0.68 eV off (root mean square), where 0.5 was allowed and predicting no change gives 0.70. A change of insulator was 0.69 eV off for electrons, against 0.64, and 0.87 for holes, against 0.92. Without silica, both were about twice as far off as predicting no change. Against internal photoemission, the conduction edges of insulators other than silica lay 0.5 eV too low on silicon, on average, and 0.5 eV too high on germanium. Barriers for holes were 0.7 eV too high on average, and Al₂O₃'s and HfO₂'s on silicon 0.9 to 2.3 eV too high. Nine of the alloy channels weren't compared, SiGe among them. The channel's gap, which the barrier for electrons subtracts, is unchecked, as are the density, the permittivity and the bonds.", "properties": {}}, "known_limit": "Where our DFT code holds a lanthanide's 4f shell in the core, it uses pslibrary's PAW files with an added f projector. That projector was set by agreement with VASP, so a repeat in VASP isn't wholly independent.", "caveats": ["The learned potential treated Dy as Y. DFT has Dy with its 4f shell in the core, so the edges leave out any 4f levels.", "By our own rule, a cell is partly crystallised if its cations' strongest Bragg peak is over half a perfect crystal's. Glassy ones have 0.15 to 0.4 of it, and some lie between.", "The hybrid's gaps of these glasses can miss those of real films by about 2 eV either way. Silica's is 9.9 eV against a measured 8.9 (Afanas'ev and Stesmans, 2000)."], "quench_ps": 13.8, "partly_crystallised": false, "density_g_cm3": 5.685, "optical_permittivity_zz": 3.068, "gap_ev": {"r2scan": 5.055, "hse06": 6.117, "dielectric_dependent_pbe0": 7.595, "dielectric_dependent_pbe0_with_vibrations": 7.313}, "cations": {"Dy": {"anions_around": 7.15, "median_bond_angstrom": 2.343}, "Si": {"anions_around": 4.0, "median_bond_angstrom": 1.626}}, "largest_force_left_ev_angstrom": 0.037, "structure_from_learned_potential": {"lattice_angstrom": [[11.408, 0.0, 0.0], [0.0, 11.408, 0.0], [0.0, 0.0, 11.408]], "sites_fractional": [["O", 0.674, 0.3021, 0.3988], ["O", 0.1463, 0.7344, 0.3431], ["O", 0.4663, 0.9111, 0.6394], ["O", 0.8232, 0.0169, 0.7398], ["O", 0.4124, 0.1537, 0.6243], ["Dy", 0.2849, 0.1843, 0.4361], ["O", 0.3594, 0.5946, 0.5444], ["O", 0.8274, 0.393, 0.0369], ["O", 0.4186, 0.9631, 0.224], ["Si", 0.7717, 0.6422, 0.2608], ["O", 0.9988, 0.8021, 0.5107], ["Dy", 0.819, 0.7353, 0.4954], ["O", 0.8866, 0.2163, 0.3517], ["O", 0.0988, 0.5865, 0.1667], ["Dy", 0.1235, 0.3707, 0.5946], ["O", 0.4666, 0.2159, 0.3566], ["Dy", 0.315, 0.9086, 0.8306], ["Si", 0.9391, 0.8792, 0.0955], ["Dy", 0.361, 0.3551, 0.9352], ["Si", 0.9626, 0.0016, 0.7109], ["Dy", 0.7761, 0.3652, 0.2388], ["O", 0.5887, 0.2973, 0.6352], ["O", 0.7806, 0.6409, 0.8706], ["Dy", 0.0767, 0.1126, 0.9621], ["O", 0.2132, 0.2508, 0.0184], ["O", 0.4423, 0.814, 0.4304], ["O", 0.3115, 0.3224, 0.7501], ["O", 0.7486, 0.6251, 0.1247], ["O", 0.7396, 0.4447, 0.7659], ["O", 0.2662, 0.8298, 0.61], ["O", 0.0514, 0.9831, 0.3505], ["Dy", 0.222, 0.9114, 0.2663], ["O", 0.6077, 0.3765, 0.143], ["O", 0.5924, 0.5199, 0.5548], ["O", 0.1689, 0.4854, 0.9196], ["O", 0.9897, 0.8596, 0.7434], ["Si", 0.9743, 0.9356, 0.4593], ["Si", 0.0363, 0.8205, 0.871], ["Si", 0.556, 0.1609, 0.6326], ["O", 0.6059, 0.094, 0.7461], ["Si", 0.2982, 0.1854, 0.71], ["O", 0.9118, 0.6758, 0.3005], ["O", 0.8107, 0.8715, 0.1535], ["O", 0.1951, 0.1892, 0.6141], ["O", 0.5539, 0.3113, 0.921], ["Si", 0.978, 0.3148, 0.3953], ["O", 0.9765, 0.0133, 0.0986], ["Dy", 0.6673, 0.4699, 0.9601], ["Si", 0.3079, 0.5003, 0.4498], ["O", 0.1107, 0.2736, 0.421], ["O", 0.4185, 0.2061, 0.0923], ["O", 0.2601, 0.2632, 0.2415], ["O", 0.5623, 0.8279, 0.132], ["Si", 0.0489, 0.69, 0.2497], ["Dy", 0.2458, 0.6332, 0.0393], ["O", 0.142, 0.9013, 0.918], ["Si", 0.0905, 0.5512, 0.8224], ["Si", 0.8781, 0.2597, 0.0308], ["Dy", 0.6014, 0.17, 0.0317], ["O", 0.6872, 0.7372, 0.3325], ["O", 0.3275, 0.4664, 0.0945], ["O", 0.6518, 0.8701, 0.7784], ["Si", 0.5716, 0.8156, 0.6739], ["Si", 0.6014, 0.1813, 0.3873], ["O", 0.6549, 0.0876, 0.2908], ["Si", 0.6999, 0.0052, 0.8062], ["O", 0.2958, 0.0985, 0.8189], ["O", 0.0008, 0.2543, 0.1044], ["O", 0.5602, 0.6499, 0.9579], ["Si", 0.8294, 0.5561, 0.7691], ["Dy", 0.706, 0.7774, 0.9986], ["O", 0.5077, 0.7034, 0.7321], ["O", 0.7429, 0.5304, 0.3464], ["Dy", 0.4549, 0.4389, 0.6554], ["O", 0.3424, 0.7156, 0.8882], ["O", 0.3181, 0.7895, 0.1309], ["O", 0.1421, 0.5508, 0.6891], ["Dy", 0.862, 0.0604, 0.2542], ["Dy", 0.1549, 0.6899, 0.5444], ["Si", 0.2814, 0.1799, 0.1243], ["Dy", 0.7409, 0.4082, 0.5664], ["Dy", 0.1193, 0.3892, 0.1572], ["Dy", 0.5848, 0.9068, 0.3089], ["O", 0.0508, 0.0795, 0.7806], ["O", 0.4378, 0.5104, 0.8328], ["O", 0.3963, 0.5185, 0.3393], ["O", 0.6908, 0.0121, 0.9456], ["Dy", 0.4425, 0.3685, 0.225], ["O", 0.6027, 0.1031, 0.5098], ["O", 0.7805, 0.1918, 0.1186], ["Si", 0.4296, 0.8791, 0.1063], ["O", 0.3077, 0.9902, 0.4487], ["O", 0.9375, 0.3704, 0.5233], ["O", 0.219, 0.0555, 0.1342], ["O", 0.9813, 0.0212, 0.5718], ["Dy", 0.5326, 0.6384, 0.4334], ["O", 0.9027, 0.1943, 0.9127], ["O", 0.6419, 0.7781, 0.5592], ["O", 0.9231, 0.8284, 0.9615], ["O", 0.3255, 0.3709, 0.5102], ["Si", 0.4627, 0.6482, 0.8566], ["O", 0.0446, 0.8041, 0.1587], ["O", 0.1676, 0.516, 0.448], ["Si", 0.368, 0.8885, 0.5293], ["O", 0.9727, 0.4101, 0.289], ["O", 0.9587, 0.5022, 0.8077], ["O", 0.8383, 0.6, 0.6317], ["O", 0.4261, 0.9396, 0.9791], ["O", 0.0868, 0.687, 0.8743], ["O", 0.8383, 0.9251, 0.4123]]}, "structure_after_r2scan": {"lattice_angstrom": [[11.006, 0.137, -0.242], [0.137, 11.763, 0.426], [-0.242, 0.426, 11.149]], "sites_fractional": [["O", 0.6471, 0.3062, 0.3638], ["O", 0.1644, 0.7239, 0.3579], ["O", 0.4624, 0.9296, 0.6316], ["O", 0.8575, 0.0269, 0.7689], ["O", 0.4289, 0.1713, 0.6256], ["Dy", 0.2863, 0.189, 0.4413], ["O", 0.3586, 0.5777, 0.557], ["O", 0.8117, 0.3914, 0.0139], ["O", 0.4476, 0.9304, 0.2571], ["Si", 0.7904, 0.6235, 0.2747], ["O", 0.0107, 0.805, 0.5147], ["Dy", 0.8226, 0.7423, 0.5031], ["O", 0.879, 0.2284, 0.3481], ["O", 0.1057, 0.5942, 0.1718], ["Dy", 0.1269, 0.3743, 0.5986], ["O", 0.4599, 0.191, 0.3439], ["Dy", 0.2867, 0.9239, 0.8478], ["Si", 0.9378, 0.8809, 0.1069], ["Dy", 0.3459, 0.3688, 0.9383], ["Si", 0.9882, 0.982, 0.7245], ["Dy", 0.7698, 0.37, 0.2143], ["O", 0.6179, 0.2969, 0.6206], ["O", 0.7693, 0.6389, 0.8576], ["Dy", 0.0717, 0.1277, 0.964], ["O", 0.2031, 0.2522, 0.0219], ["O", 0.3524, 0.7953, 0.4727], ["O", 0.3117, 0.3359, 0.7434], ["O", 0.7786, 0.6258, 0.1329], ["O", 0.6952, 0.4607, 0.751], ["O", 0.2438, 0.8591, 0.6591], ["O", 0.0414, 0.9893, 0.3474], ["Dy", 0.2361, 0.9045, 0.2907], ["O", 0.5903, 0.4176, 0.1298], ["O", 0.5843, 0.5279, 0.5257], ["O", 0.1459, 0.4594, 0.9301], ["O", 0.9886, 0.8425, 0.7596], ["Si", 0.9746, 0.9369, 0.4643], ["Si", 0.0277, 0.7899, 0.894], ["Si", 0.5778, 0.1683, 0.6266], ["O", 0.6262, 0.0992, 0.7536], ["Si", 0.3187, 0.1997, 0.7183], ["O", 0.928, 0.6619, 0.3271], ["O", 0.8117, 0.8921, 0.173], ["O", 0.2007, 0.1907, 0.631], ["O", 0.5324, 0.3132, 0.8885], ["Si", 0.9773, 0.3213, 0.3875], ["O", 0.9808, 0.0078, 0.0803], ["Dy", 0.6353, 0.4715, 0.9473], ["Si", 0.3075, 0.4967, 0.4521], ["O", 0.1122, 0.2769, 0.4254], ["O", 0.4224, 0.2155, 0.0889], ["O", 0.2578, 0.2756, 0.2399], ["O", 0.5807, 0.8156, 0.1351], ["Si", 0.0613, 0.684, 0.265], ["Dy", 0.2504, 0.6516, 0.0453], ["O", 0.1478, 0.8386, 0.9555], ["Si", 0.0668, 0.5347, 0.8277], ["Si", 0.8549, 0.2603, 0.001], ["Dy", 0.556, 0.1366, 0.9663], ["O", 0.7016, 0.7119, 0.3412], ["O", 0.3191, 0.4721, 0.0953], ["O", 0.6909, 0.8829, 0.715], ["Si", 0.5727, 0.8336, 0.6472], ["Si", 0.6045, 0.1738, 0.3728], ["O", 0.6747, 0.0929, 0.2835], ["Si", 0.7209, 0.9908, 0.7957], ["O", 0.3427, 0.1169, 0.8384], ["O", 0.9648, 0.2354, 0.1101], ["O", 0.5541, 0.6558, 0.9596], ["Si", 0.8042, 0.5515, 0.7604], ["Dy", 0.709, 0.7624, 0.999], ["O", 0.5201, 0.724, 0.7241], ["O", 0.7617, 0.5024, 0.3422], ["Dy", 0.4885, 0.4347, 0.67], ["O", 0.3382, 0.7308, 0.8759], ["O", 0.3312, 0.784, 0.1479], ["O", 0.1287, 0.5496, 0.6988], ["Dy", 0.8798, 0.0889, 0.2315], ["Dy", 0.1812, 0.6914, 0.5587], ["Si", 0.287, 0.187, 0.1359], ["Dy", 0.741, 0.4189, 0.5294], ["Dy", 0.1142, 0.3988, 0.1334], ["Dy", 0.6531, 0.904, 0.2966], ["O", 0.0987, 0.0288, 0.805], ["O", 0.4376, 0.5288, 0.8292], ["O", 0.3825, 0.5338, 0.3337], ["O", 0.6856, 0.9589, 0.9304], ["Dy", 0.4469, 0.3765, 0.2427], ["O", 0.6244, 0.1088, 0.5101], ["O", 0.7441, 0.181, 0.0527], ["Si", 0.4441, 0.8717, 0.1267], ["O", 0.2848, 0.0017, 0.4598], ["O", 0.9386, 0.3749, 0.5136], ["O", 0.2336, 0.0629, 0.1609], ["O", 0.9931, 0.0112, 0.5818], ["Dy", 0.4986, 0.664, 0.4272], ["O", 0.9207, 0.2262, 0.8837], ["O", 0.6165, 0.7997, 0.518], ["O", 0.9142, 0.8144, 0.9821], ["O", 0.343, 0.3661, 0.498], ["Si", 0.46, 0.6637, 0.8451], ["O", 0.0445, 0.8077, 0.1836], ["O", 0.1624, 0.5141, 0.4602], ["Si", 0.3349, 0.9014, 0.5562], ["O", 0.9742, 0.4099, 0.2678], ["O", 0.9337, 0.4846, 0.8042], ["O", 0.8246, 0.5934, 0.6202], ["O", 0.4239, 0.953, 0.003], ["O", 0.0588, 0.6557, 0.8932], ["O", 0.8296, 0.9276, 0.4242]]}, "run_times": ["r²SCAN and HSE06 on the channel's crystal in our DFT code (8 atoms): 9 s on 16 vCPUs (AMD EPYC).", "melt, quench and vibrations of the glass with PET-MAD, 6 runs (110 atoms): 1,764 to 3,794 s each on 4 vCPUs (AMD EPYC).", "r²SCAN relaxation of the glass in our DFT code, 6 runs (110 atoms): 126 to 556 s each on 16 vCPUs (AMD EPYC, Intel Xeon).", "levels of the glass in our DFT code, once with HSE06 and twice with dielectric-dependent PBE0, 6 runs (110 atoms): 210 to 660 s each on 16 vCPUs (AMD EPYC, Intel Xeon).", "melt and quench of the insulator on the channel with PET-MAD, 10 runs (238 atoms): 694 to 1,422 s each on 16 vCPUs (AMD EPYC, Intel Xeon).", "r²SCAN relaxation of the stack in our DFT code, 10 runs (238 atoms): 95 to 222 s each on 16 vCPUs (AMD EPYC, Intel Xeon)."]}